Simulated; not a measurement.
{"formula": "Sc2MnCo3", "space_group": "P6_3/mmc", "property": "orbital make-up of the electronic states", "method": {"name": "r²SCAN, with Löwdin's projections of the states", "program": "our DFT code", "known_error": "In our tests on 61 crystals, our DFT code and VASP agreed within 0.05 eV on a centre and 1 point on a share nine times in ten, but another choice of orbitals often changes a share by 10 to 60% of itself, and typically moves a centre by 0.1 eV, or by 0.3 for an early metal's d and 0.7 for a metal's p."}, "notes": ["Our DFT code projects the states on free atoms' orbitals, made orthogonal by Löwdin's method, and our own script averages over energy, so counts and shares are approximate.", "A shell's centre is the mean energy of the middle 80% of its filled states, over all its element's atoms, and its marks are the means around their 10% and 90% points. Its count includes its share of the bonds, so a formally empty shell has one too.", "Energies are from the Fermi level, and states are counted down to −12 eV, or −17 for Sc 3d. A shell may have gaps between its marks, so its centre is a mean and needn't be a level. Weight in a distant band can pull a mark far out, and the centre too.", "Densities of states are of both spins, and are converged to about 5%, except beside narrow peaks and in dips. Those at the Fermi level are averaged over about 0.1 eV, so beside a steep edge they take in its tail.", "The rest of the states lies in shells that aren't named, such as most elements' outer s, or in no orbital, as between the atoms. Most metals' empty p shells aren't projected on, so their neighbours' counts and shares take in part of that weight.", "The d shell of Sc is wide enough to take in part of the neighbours' states, so its weight in the filled states and at the Fermi level can be too high.", "The remaining notes are on the crystal's structure and ground state.", "r²SCAN puts the magnetic metals Cr, Fe and Co too low in energy beside many of their compounds, so one that has been made can seem unstable, most of all where that element is among its competing phases.", "r²SCAN can give a metal moments that are too large, or that the real one lacks, and can choose the wrong order."], "caution": "The crystal's structure or ground state is in some doubt; see the notes after the results.", "values": {"filled_shells": {"Sc 3d": {"electrons_per_atom": 2.0, "centre_eV": -2.0, "lower_mark_eV": -4.2, "upper_mark_eV": -0.5}, "Mn 3d": {"electrons_per_atom": 5.8, "centre_eV": -2.3, "lower_mark_eV": -4.0, "upper_mark_eV": -0.8}, "Co 3d": {"electrons_per_atom": 7.8, "centre_eV": -2.59, "lower_mark_eV": -4.1, "upper_mark_eV": -1.1}}, "states_at_the_fermi_level_per_eV_per_atom": 0.65, "mean_states_per_eV_per_atom_in_ranges_from_the_fermi_level": {"−1.5 to 0 eV": 0.96, "−0.3 to 0 eV": 0.56, "0 to 0.3 eV": 0.9, "0 to 1.5 eV": 1.05}, "shares_at_the_fermi_level_percent": {"Co 3d": 53, "Sc 3d": 19, "Mn 3d": 13, "the rest": 15}, "states_at_the_fermi_level_per_eV_per_atom_of_its_element": {"Sc 3d": 0.37, "Mn 3d": 0.51, "Co 3d": 0.69}}, "structure": {"cell": {"a": 4.933, "c": 8.185}, "sites": [["Sc", "4f", "1/3", "2/3", 0.0639], ["Mn", "2a", 0, 0, 0], ["Co", "6h", 0.8298, 0.6596, 0.25]], "relaxed_in": "r²SCAN", "starting_structure": "a calculated one from the Open Quantum Materials Database"}, "ground_state": {"method": "r²SCAN", "program": "our DFT code", "energy_above_hull_meV_per_atom": 29, "magnetic_order": "ferromagnetic"}, "notes_on_the_results": {"notes": ["Within 1.5 eV of the Fermi level the density of states, per eV and atom and averaged over about 0.1 eV, is highest (1.69) at the lower end of that range. Within 1.5 eV of the Fermi level it is lowest (0.45) at −0.40 eV.", "The remaining notes are on the crystal's structure and ground state.", "The crystal lies 29 meV per atom above another structure of this formula, one from our own calculations in space group C2/c."]}, "run_times": {"this_property": ["Our DFT code, r²SCAN single point with density of states (12 atoms, 320 k-points, 1,800-point k-mesh for the density of states, spin-polarised): 39 s on 16 vCPUs (AMD EPYC)."]}}